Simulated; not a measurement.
{"formula": "Rb3Ac2BiS6", "space_group": "C2/m", "property": "spin–orbit splittings at the band edges", "method": {"name": "r²SCAN with spin–orbit coupling", "program": "dft", "known_error": "In our tests on 11 semiconductors with no atom heavier than tellurium, r²SCAN's split-off energies were typically 5% under the measured ones (in Carrier and Wei, arXiv:cond-mat/0403409), while its gaps are usually too narrow, and its spin splittings have had only one test against measurement (Sakano et al., arXiv:1205.3005)."}, "notes": ["The bands, and so the gap, were made self-consistent with spin–orbit coupling, with no atom moved.", "The crystal has an inversion, which with time reversal keeps every level twofold, so no band's spins are split.", "Coordinates of k are in the reciprocal axes of the conventional cell.", "The remaining notes are on the crystal's structure and ground state.", "Without spin–orbit coupling, the gap in r²SCAN+rVV10 of a compound of Pb, Bi or Po can be far wider than the real one, as it is in PbTe and Bi₂Te₃.", "With spin–orbit coupling a gap in r²SCAN+rVV10 is usually too narrow, so it needn't be nearer the real one than the gap without."], "structure": {"cell": {"a": 7.508, "b": 13.004, "c": 8.04, "beta": 108.14}, "sites": [["Rb", "2a", 0, 0, 0], ["Rb", "4g", 0, 0.3337, 0], ["Bi", "2d", 0, 0.5, 0.5], ["Ac", "4h", 0, 0.1667, 0.5], ["S", "4i", 0.2467, 0, 0.7055], ["S", "8j", 0.2295, 0.3391, 0.7059]], "relaxed_in": "r²SCAN+rVV10", "starting_structure": "a calculated one from the Alexandria database"}, "values": {"r²SCAN_gap_without_the_coupling_eV": 3.31, "r²SCAN_gap_with_the_coupling_eV": 2.73, "valence_top_at": "near k = (0.16, 0.36, −0.28)", "conduction_bottom_at": "near k = (0.3, 0.26, −0.19)", "valence_spin_splitting_meV": 0, "valence_spin_splitting_coefficient_α_eV_Å": 0, "conduction_spin_splitting_meV": 0, "conduction_spin_splitting_coefficient_α_eV_Å": 0}, "ground_state": {"method": "r²SCAN+rVV10", "program": "dft", "energy_above_hull_meV_per_atom": 3, "magnetic_order": "none"}, "notes_on_the_results": {"notes": ["Without the coupling, neither edge is a threefold level that lies clear of the other bands, so no split-off energy is given."]}, "run_times": {"this_property": ["r²SCAN single point, 2 runs (12 atoms): 9 s (3×3×3 k-mesh) and 23 s (5×5×5 k-mesh) on 4 vCPUs (AMD EPYC).", "r²SCAN single point with band energies, 3 runs (12 atoms, 3×3×3 k-mesh): from 13 s (bands at 75 k-points) to 14 s (bands at 78 k-points) on 16 vCPUs (AMD EPYC), summing to 40 s.", "r²SCAN+SOC single point with band energies (12 atoms, 3×3×3 k-mesh, with a search for the band edges over many further k-points): 13 min on 16 vCPUs (Intel Xeon).", "Together these used 3.7 vCPU-hours."]}}